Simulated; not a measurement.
{"material": "amorphous Nd₀.₆Ti₀.₄O₁.₇ on GaN", "family": "amorphous insulators on GaN and silicon carbide", "design": {"channel": "GaN", "host": "Nd", "guest": "Ti", "share": 0.4, "nitrogen": 0}, "what": "one cell of amorphous Nd₀.₆Ti₀.₄O₁.₇", "formula": "Nd22Ti15O63", "method": "Quenched from the melt with the learned potential PET-MAD, which also gave the vibrations, and relaxed with its cell in r²SCAN (our DFT code). The gap with vibrations is from one snapshot, so its difference from the gap at rest is noisy. A gap is at Γ. It passes over one filled level for every 20 anions, and up to as many empty ones that are spread over fewer than ten atoms. The optical permittivity is from r²SCAN in VASP.", "check_against_measurements": {"summary": "Barriers for holes were compared with 18 photoemission values from three groups, mostly of simple oxides on GaN. A change of insulator within one group's values was 0.63 eV off, against 1.03 eV for predicting no change, but among the metal oxides alone it was hardly better than predicting no change. Barriers for electrons failed the same check (1.6 eV off, no better than no change), and oxynitrides, the interface's own dipole and the other properties are unchecked.", "properties": {"barrier for holes": {"bar": "missed, with an error in a change of 0.63 eV, where 0.5 was allowed and predicting no change gives 1.03", "least_change_taken_as_resolved": "0.65 eV"}}, "failed": {"barrier for electrons": "an error in a change of 1.63 eV, against a bar of 0.50 and 1.60 for predicting no change"}}, "known_limit": "Against 12 measured cases on GaN and SiC, ten of this method's conduction edges were within about 0.8 eV, as often high as low. MgO's was about 3 eV too low, and that of an oxide of Al and Ti 1.5 eV too high. So a change in the barrier for electrons between insulators was no better than predicting none. Where our DFT code holds a lanthanide's 4f shell in the core, it uses pslibrary's PAW files with an added f projector. That projector was set by agreement with VASP, so a repeat in VASP isn't wholly independent.", "caveats": ["The learned potential treated Nd as La. DFT has Nd with its 4f shell in the core, so the edges leave out any 4f levels.", "By our own rule, a cell is partly crystallised if its cations' strongest Bragg peak is over half a perfect crystal's. Glassy ones have 0.15 to 0.4 of it, and some lie between.", "The hybrid's gaps of these glasses can miss those of real films by about 2 eV either way. Silica's is 9.9 eV against a measured 8.9 (Afanas'ev and Stesmans, 2000), and MgO's barriers on GaN are 2.3 eV for holes and 0.1 for electrons, against a measured 1.2 and 2.8 (Supardan and colleagues, 2019)."], "quench_ps": 13.8, "partly_crystallised": false, "density_g_cm3": 5.617, "optical_permittivity_zz": 4.314, "gap_ev": {"r2scan": 3.609, "hse06": 4.786, "dielectric_dependent_pbe0": 5.379, "dielectric_dependent_pbe0_with_vibrations": 4.871}, "cations": {"Nd": {"anions_around": 7.0, "median_bond_angstrom": 2.445}, "Ti": {"anions_around": 5.067, "median_bond_angstrom": 1.896}}, "largest_force_left_ev_angstrom": 0.202, "structure_from_learned_potential": {"lattice_angstrom": [[11.558, 0.0, 0.0], [0.0, 11.558, 0.0], [0.0, 0.0, 11.558]], "sites_fractional": [["Ti", 0.3198, 0.6962, 0.2909], ["Ti", 0.109, 0.6649, 0.0218], ["O", 0.4382, 0.3342, 0.9704], ["Nd", 0.2641, 0.2379, 0.3359], ["Nd", 0.3063, 0.238, 0.6909], ["O", 0.706, 0.1368, 0.7108], ["Ti", 0.1167, 0.7244, 0.5471], ["Nd", 0.8902, 0.1894, 0.7648], ["O", 0.0158, 0.6644, 0.4319], ["O", 0.5483, 0.0284, 0.9542], ["Ti", 0.1393, 0.2545, 0.9181], ["O", 0.813, 0.7366, 0.3384], ["O", 0.9923, 0.8931, 0.2997], ["Nd", 0.3723, 0.1299, 0.0325], ["O", 0.3011, 0.9512, 0.0566], ["O", 0.9568, 0.4472, 0.4386], ["O", 0.2304, 0.6634, 0.1602], ["Ti", 0.8719, 0.6019, 0.4338], ["O", 0.7454, 0.9041, 0.5757], ["O", 0.17, 0.8682, 0.5416], ["Nd", 0.3576, 0.9502, 0.4727], ["Nd", 0.603, 0.7124, 0.4528], ["O", 0.1696, 0.3905, 0.5529], ["O", 0.7978, 0.1123, 0.9348], ["O", 0.7329, 0.3662, 0.5323], ["O", 0.34, 0.8448, 0.2957], ["O", 0.2942, 0.4405, 0.3041], ["O", 0.1821, 0.1808, 0.1202], ["Nd", 0.5809, 0.2439, 0.5702], ["O", 0.574, 0.3646, 0.7281], ["Ti", 0.0313, 0.2317, 0.1659], ["O", 0.5486, 0.0349, 0.5346], ["Nd", 0.1037, 0.5165, 0.2919], ["O", 0.1107, 0.2948, 0.7689], ["Nd", 0.6144, 0.2413, 0.8804], ["Nd", 0.1366, 0.9554, 0.1662], ["Ti", 0.3541, 0.4605, 0.9243], ["Ti", 0.6853, 0.0007, 0.4474], ["O", 0.9915, 0.7565, 0.6505], ["Nd", 0.892, 0.4291, 0.0124], ["O", 0.7517, 0.9927, 0.159], ["O", 0.772, 0.6303, 0.5457], ["Ti", 0.8449, 0.6524, 0.1873], ["Nd", 0.3459, 0.4942, 0.502], ["Nd", 0.8076, 0.3188, 0.3579], ["Nd", 0.47, 0.4563, 0.1842], ["O", 0.7845, 0.3595, 0.8568], ["O", 0.8149, 0.5278, 0.2994], ["O", 0.5176, 0.5685, 0.5687], ["O", 0.2341, 0.6545, 0.4151], ["O", 0.4733, 0.8099, 0.5739], ["O", 0.6131, 0.6635, 0.8039], ["O", 0.7956, 0.8623, 0.8038], ["O", 0.4701, 0.1422, 0.7511], ["O", 0.9488, 0.4459, 0.6809], ["O", 0.3589, 0.8508, 0.811], ["O", 0.0497, 0.3894, 0.1481], ["Ti", 0.821, 0.1211, 0.084], ["Nd", 0.3725, 0.7792, 0.0055], ["O", 0.6493, 0.1791, 0.0996], ["O", 0.2329, 0.6278, 0.9224], ["Ti", 0.0138, 0.3672, 0.5648], ["O", 0.4608, 0.6221, 0.3149], ["O", 0.858, 0.266, 0.1532], ["O", 0.2154, 0.6426, 0.6405], ["O", 0.2083, 0.3941, 0.9556], ["Ti", 0.5755, 0.1982, 0.237], ["O", 0.7627, 0.5828, 0.0713], ["O", 0.2074, 0.0456, 0.3572], ["O", 0.8391, 0.0183, 0.3906], ["O", 0.6206, 0.3518, 0.2617], ["O", 0.1062, 0.8143, 0.0016], ["O", 0.8357, 0.7983, 0.1296], ["O", 0.9931, 0.2452, 0.9632], ["O", 0.2267, 0.1259, 0.8745], ["O", 0.9638, 0.2185, 0.5598], ["O", 0.3854, 0.2855, 0.5009], ["O", 0.4234, 0.2505, 0.21], ["Nd", 0.582, 0.9747, 0.7296], ["Nd", 0.7164, 0.4912, 0.6957], ["O", 0.046, 0.2275, 0.3221], ["O", 0.0032, 0.5853, 0.9264], ["O", 0.4983, 0.0403, 0.1957], ["O", 0.9708, 0.0749, 0.1286], ["Nd", 0.1224, 0.518, 0.7767], ["O", 0.5724, 0.8236, 0.0627], ["Nd", 0.4318, 0.6742, 0.722], ["Nd", 0.1894, 0.9428, 0.7651], ["Ti", 0.8405, 0.8908, 0.2752], ["Nd", 0.7211, 0.742, 0.9486], ["O", 0.6469, 0.8942, 0.3489], ["O", 0.6549, 0.1555, 0.3729], ["O", 0.2474, 0.0625, 0.6237], ["O", 0.3416, 0.4699, 0.7671], ["Nd", 0.0329, 0.0406, 0.4656], ["O", 0.97, 0.9951, 0.6797], ["O", 0.4367, 0.5662, 0.011], ["Ti", 0.5985, 0.9781, 0.0962], ["Ti", 0.8732, 0.8696, 0.6726], ["O", 0.9963, 0.6228, 0.1537]]}, "structure_after_r2scan": {"lattice_angstrom": [[10.986, -0.285, -0.555], [-0.285, 12.271, -0.051], [-0.555, -0.051, 10.778]], "sites_fractional": [["Ti", 0.3427, 0.6873, 0.3125], ["Ti", 0.1126, 0.6571, 0.0575], ["O", 0.3742, 0.2949, 0.8897], ["Nd", 0.2757, 0.2639, 0.2924], ["Nd", 0.3309, 0.2107, 0.6757], ["O", 0.747, 0.231, 0.6839], ["Ti", 0.0241, 0.7338, 0.5726], ["Nd", 0.9294, 0.1749, 0.7597], ["O", 0.9775, 0.6296, 0.4349], ["O", 0.5293, 0.9618, 0.978], ["Ti", 0.1772, 0.2762, 0.907], ["O", 0.8335, 0.785, 0.3874], ["O", 0.0127, 0.9173, 0.2828], ["Nd", 0.3967, 0.114, 0.9913], ["O", 0.258, 0.9682, 0.9774], ["O", 0.9402, 0.4007, 0.4131], ["O", 0.2303, 0.6192, 0.1937], ["Ti", 0.8385, 0.5179, 0.5021], ["O", 0.7419, 0.9039, 0.6011], ["O", 0.0877, 0.8669, 0.5474], ["Nd", 0.4043, 0.9714, 0.4142], ["Nd", 0.6396, 0.7294, 0.4748], ["O", 0.1819, 0.3773, 0.4822], ["O", 0.7652, 0.1073, 0.8802], ["O", 0.7128, 0.426, 0.5312], ["O", 0.3313, 0.8305, 0.2777], ["O", 0.3843, 0.4322, 0.3192], ["O", 0.1944, 0.2008, 0.0703], ["Nd", 0.6089, 0.2579, 0.522], ["O", 0.5203, 0.3554, 0.6855], ["Ti", 0.0316, 0.2361, 0.1152], ["O", 0.5754, 0.0562, 0.5528], ["Nd", 0.113, 0.5203, 0.3391], ["O", 0.1298, 0.3279, 0.7283], ["Nd", 0.6329, 0.2592, 0.8491], ["Nd", 0.1332, 0.9843, 0.1357], ["Ti", 0.3731, 0.4469, 0.9053], ["Ti", 0.6991, 0.0042, 0.4641], ["O", 0.9546, 0.7713, 0.7203], ["Nd", 0.8797, 0.4547, 0.0527], ["O", 0.7518, 0.9889, 0.1516], ["O", 0.7926, 0.627, 0.6023], ["Ti", 0.8528, 0.6602, 0.2617], ["Nd", 0.3881, 0.4527, 0.5264], ["Nd", 0.8624, 0.2344, 0.3412], ["Nd", 0.5608, 0.4915, 0.2258], ["O", 0.7356, 0.4235, 0.892], ["O", 0.7435, 0.5777, 0.3563], ["O", 0.5223, 0.594, 0.57], ["O", 0.2828, 0.6251, 0.4506], ["O", 0.4781, 0.8333, 0.5619], ["O", 0.5643, 0.6734, 0.8128], ["O", 0.7504, 0.8627, 0.8551], ["O", 0.4734, 0.1141, 0.7918], ["O", 0.9662, 0.4664, 0.6336], ["O", 0.3608, 0.8506, 0.7927], ["O", 0.0669, 0.3732, 0.1793], ["Ti", 0.8032, 0.1015, 0.0425], ["Nd", 0.3467, 0.8059, 0.0025], ["O", 0.6273, 0.1723, 0.0568], ["O", 0.228, 0.6528, 0.9421], ["Ti", 0.0451, 0.3516, 0.5634], ["O", 0.5003, 0.6553, 0.3106], ["O", 0.8542, 0.2448, 0.1141], ["O", 0.1518, 0.6727, 0.6539], ["O", 0.2185, 0.4251, 0.9545], ["Ti", 0.5843, 0.2006, 0.2118], ["O", 0.7461, 0.5796, 0.1249], ["O", 0.2411, 0.0591, 0.317], ["O", 0.8574, 0.0233, 0.4067], ["O", 0.6699, 0.3274, 0.2689], ["O", 0.1203, 0.8, 0.066], ["O", 0.8295, 0.7831, 0.1579], ["O", 0.0116, 0.2842, 0.9338], ["O", 0.1931, 0.1418, 0.8243], ["O", 0.9859, 0.2071, 0.5435], ["O", 0.3962, 0.2453, 0.4784], ["O", 0.437, 0.2485, 0.1724], ["Nd", 0.5561, 0.9457, 0.7472], ["Nd", 0.6596, 0.5253, 0.7207], ["O", 0.0469, 0.1748, 0.2749], ["O", 0.9944, 0.5748, 0.9477], ["O", 0.482, 0.0391, 0.2009], ["O", 0.9653, 0.0779, 0.0457], ["Nd", 0.113, 0.5322, 0.7919], ["O", 0.5461, 0.7939, 0.1127], ["Nd", 0.3793, 0.6963, 0.6708], ["Nd", 0.1821, 0.9503, 0.754], ["Ti", 0.8529, 0.8962, 0.2808], ["Nd", 0.68, 0.7195, 0.9904], ["O", 0.6235, 0.91, 0.3525], ["O", 0.6701, 0.139, 0.3632], ["O", 0.259, 0.043, 0.5919], ["O", 0.3329, 0.5091, 0.7516], ["Nd", 0.0811, 0.0388, 0.4475], ["O", 0.9676, 0.9957, 0.747], ["O", 0.4869, 0.5048, 0.0179], ["Ti", 0.5825, 0.9411, 0.1397], ["Ti", 0.8542, 0.8802, 0.7377], ["O", 0.9835, 0.6028, 0.1891]]}, "run_times": ["r²SCAN and HSE06 on the channel's crystal in our DFT code (4 atoms): 11 s on 16 vCPUs (Intel Xeon).", "melt, quench and vibrations of the glass with PET-MAD, 6 runs (100 atoms): 1,339 to 1,452 s each on 4 vCPUs (AMD EPYC).", "r²SCAN relaxation of the glass in our DFT code, 6 runs (100 atoms): 347 to 812 s each on 16 vCPUs (AMD EPYC, Intel Xeon).", "levels of the glass in our DFT code, once with HSE06 and twice with dielectric-dependent PBE0, 6 runs (100 atoms): 278 to 523 s each on 16 vCPUs (AMD EPYC, Intel Xeon).", "melt and quench of the insulator on the channel with PET-MAD, 10 runs (285 atoms): 710 to 1,523 s each on 16 vCPUs (AMD EPYC, Intel Xeon).", "r²SCAN relaxation of the stack in our DFT code, 10 runs (375 atoms): 509 to 1,657 s each on 16 vCPUs (AMD EPYC, Intel Xeon)."]}